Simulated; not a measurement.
{"formula": "ZnCoON", "space_group": "P4/nmm", "property": "lattice thermal conductivity", "of": {"temperature_K": 600}, "method": {"name": "the phonons' Boltzmann equation with three-phonon, four-phonon and isotope scattering but none by spins, and wave-like tunnelling between branches, on forces from r²SCAN", "program": "The DFT code, phono3py 4.13 and FourPhonon 1.3, with our own scripts for the force constants", "known_error": "In our test of r²SCAN near 300 K on 7 crystals with such strongly damped phonons, it was typically a factor of 1.4 from the measured value, and mostly too low. None of those was a metal or a magnet, or held hydrogen."}, "notes": ["The crystal is taken as perfectly ordered, and any mixing of its elements on one kind of site, as in a solid solution, would usually lower the conductivity, and greatly if their masses differ widely.", "The conductivity is a mean over directions, for the perfect lattice as it is at 0 K, whether or not that survives to this temperature.", "The force constants were fitted to the forces in 48 randomly displaced supercells, with Born charges found by perturbation theory with PBEsol+U, on the crystal as relaxed in that, with a U of 3.32 eV on Co.", "The strongest bonds set the cubic forces' share, which says little of a loosely held atom.", "The carriers' medians are weighted by the heat that each mode carries, and that of the free path needn't be the product of the other two. These medians follow whichever modes still carry the heat, so more scattering can raise them.", "Branches are counted from the lowest at each wavevector.", "The phonons' mesh has 1,183 wavevectors, and a listed mode's share of the heat is that of all its equivalent wavevectors together. The modes nearest Γ also stand for the longer waves that the mesh misses, so their shares, and those of the lowest frequencies, depend on the mesh. The four-phonon rates are sampled at random, so the lifetime and share of a mode that is scattered mostly that way can be far off.", "Tunnelling between branches is in the conductivity, and is left out of the shares of the heat and of the medians.", "The heat capacity and the diffusivity too are the vibrations' alone.", "Wavevectors q are in the reciprocal axes of the conventional cell.", "The remaining notes are on the crystal's structure and ground state.", "r²SCAN can choose the wrong magnetic order, or give one to a crystal that really has none."], "caution": "Some of these results are doubtful; see the notes after them.", "structure": {"origin_choice": 2, "cell": {"a": 3.719, "c": 6.844}, "sites": [["Zn", "2a", 0.75, 0.25, 0], ["Co", "2c", 0.25, 0.25, 0.3964], ["O", "2b", 0.75, 0.25, 0.5], ["N", "2c", 0.25, 0.25, 0.1281]], "relaxed_in": "r²SCAN", "starting_structure": "a calculated one from the Open Quantum Materials Database"}, "values": {"conductivity_W_per_m_K": 8.6, "conductivity_by_axis_W_per_m_K": {"a": 10, "b": 10, "c": 5.9}, "isotopically_pure_conductivity_W_per_m_K": 8.7, "conductivity_in_100_nm_grains_W_per_m_K": 5.6, "conductivity_by_axis_within_one_100_nm_grain_W_per_m_K": {"a": 6.8, "b": 6.8, "c": 3.2}, "frequency_below_which_heat_is_carried_in_100_nm_grains_cm-1": {"50%": 116, "90%": 333}, "percent_of_heat_by_the_lowest_three_branches_in_100_nm_grains": 44, "lattice_thermal_diffusivity_mm2_per_s": 2.6, "isochoric_heat_capacity_MJ_per_m3_K": 3.28, "heat_carriers": {"median_free_path_nm": 27, "median_speed_km_per_s": 2.8, "median_lifetime_ps": 7.8, "percent_of_heat_capacity_that_carries_half_the_heat": 1.0}, "frequency_below_which_heat_is_carried_cm-1": {"50%": 65, "90%": 226}, "percent_of_heat_by_frequency_cm-1": {"0 to 50": 40, "50 to 100": 20, "100 to 150": 19, "150 to 200": 8, "200 to 250": 4, "250 to 300": 2, "300 to 350": 1, "350 to 400": 2, "over 400": 4}, "percent_of_heat_by_branch": {"1": 18, "2": 33, "3": 11, "4": 4, "5": 9, "6": 10, "7 to 24": 16}, "modes_that_carry_the_most_heat": [{"branch": 2, "at": "q = (1/13, 0, 1/7)", "equivalent_wavevectors": 8, "frequency_cm-1": 34, "speed_km_per_s": 3.6, "lifetime_ps": 86, "percent_of_heat": 6.3}, {"branch": 2, "at": "q = (1/13, 0, 0)", "equivalent_wavevectors": 4, "frequency_cm-1": 28, "speed_km_per_s": 4.0, "lifetime_ps": 120, "percent_of_heat": 6.1}, {"branch": 1, "at": "q = (1/13, 0, 0)", "equivalent_wavevectors": 4, "frequency_cm-1": 19, "speed_km_per_s": 2.7, "lifetime_ps": 150, "percent_of_heat": 3.7}, {"branch": 1, "at": "q = (0, 0, 1/7)", "equivalent_wavevectors": 2, "frequency_cm-1": 19, "speed_km_per_s": 2.7, "lifetime_ps": 200, "percent_of_heat": 2.5}, {"branch": 2, "at": "q = (0, 0, 1/7)", "equivalent_wavevectors": 2, "frequency_cm-1": 19, "speed_km_per_s": 2.7, "lifetime_ps": 200, "percent_of_heat": 2.5}, {"branch": 2, "at": "q = (1/13, 1/13, 0)", "equivalent_wavevectors": 4, "frequency_cm-1": 27, "speed_km_per_s": 2.7, "lifetime_ps": 110, "percent_of_heat": 2.2}, {"branch": 2, "at": "q = (1/13, 1/13, 1/7)", "equivalent_wavevectors": 8, "frequency_cm-1": 35, "speed_km_per_s": 2.8, "lifetime_ps": 54, "percent_of_heat": 2.1}, {"branch": 3, "at": "q = (1/13, 0, 0)", "equivalent_wavevectors": 4, "frequency_cm-1": 43, "speed_km_per_s": 5.9, "lifetime_ps": 14, "percent_of_heat": 1.6}], "heat_capacity_weighted_anharmonic_linewidth_percent_of_frequency": 4.9, "cubic_forces_at_classical_thermal_displacements_percent_of_harmonic": 28, "four_phonon_percent_of_heat_carrying_phonons_scattering": 18, "tunnelling_percent_of_conductivity": 4}, "ground_state": {"method": "r²SCAN", "program": "dft", "energy_above_hull_meV_per_atom": 366, "magnetic_order": "antiferromagnetic", "kind_of_order_is_decided_in_this_method": false}, "notes_on_the_results": {"notes": ["The forces are those of the antiferromagnetic state that was calculated, at 0 K. Its spins then have less symmetry than the crystal, so the fit averages the force constants over their domains, and misses the harmonic forces by 2.4%. Heat that the spins carry is left out, and so is their scattering of phonons. That scattering would lower the lattice's part, above all where the spins are disordered. In our test at 300 K, MnF₂, MnO and MnTe, and NiO and Fe₂O₃ with a U, came out at 0.7 to 1.4 times their measured conductivities, but Cr₂O₃ at 3.4 times.", "The conductivity would be 26% higher without four-phonon scattering, and 3% lower in the relaxation-time approximation.", "Our own correction for the longest sound waves, which phono3py's mesh samples poorly, gives 13% of the conductivity.", "The grains' walls are taken to scatter every phonon. The conductivity in grains includes 0.33 W/(m K) of tunnelling, which was calculated again with the walls' scattering added to the modes' widths. The values by axis within one grain include tunnelling.", "Tunnelling isn't calculated again for the mean values without four-phonon scattering and with one isotope of each element, but is held at 0.33 W/(m K).", "By the fitted force constants, the lowest optical mode at Γ is 77 cm⁻¹, moving the atoms mostly along c, with 100% of its kinetic energy on Zn; and the lowest mode of the waves that double the cell, at Z, is 57 cm⁻¹, moving the atoms mostly perpendicular to c, with 85% of its kinetic energy on Zn and 14% on N. A mode can be low because its atoms are heavy, so these shares needn't show which atom is held most loosely.", "At 600 K its phonons are strongly damped. Heat then also shifts their frequencies, which is left out, and can change the value by a third or more.", "A separate calculation of its harmonic spectrum, by frozen waves, found no imaginary mode at its own wavevectors.", "The remaining notes are on the crystal's structure and ground state.", "The magnetic order is undecided, since the states that were compared may fill their orbitals differently.", "Without a U, the gap in r²SCAN of a compound with moments on an open d shell can be several times too narrow."]}, "run_times": {"this_property": ["Drawing of randomly displaced supercells: 2 s on 4 vCPUs (AMD EPYC).", "r²SCAN single point, 52 runs (spin-polarised): from 11 s (48 atoms, 12 k-points) to 79 s (80 atoms, 18 k-points) on 16 vCPUs, summing to 29 min.", "PBEsol+U single point, 6 runs (16 atoms, spin-polarised): from 8 s (54 k-points) to 22 s (256 k-points) on 4 vCPUs, summing to 77 s.", "PBEsol+U search for the lowest filling of the orbitals, 2 runs (16 atoms, 3×3×3 k-mesh, spin-polarised, light settings): 6 to 7 s each on 4 vCPUs (AMD EPYC).", "PBEsol+U relaxation (16 atoms, 96 k-points, spin-polarised, 7 steps): 12 s on 16 vCPUs (AMD EPYC).", "PBEsol+U single point with band energies (16 atoms, 200 k-points, bands at 140 k-points, spin-polarised): 21 s on 16 vCPUs (AMD EPYC).", "PBEsol+U single point with band energies (16 atoms, 200 k-points, bands at 16 k-points, spin-polarised): 21 s on 4 vCPUs (AMD EPYC).", "PBEsol+U DFPT permittivity and Born charges with their ground state (16 atoms, 200 k-points, further k-points of its own for the field's response, spin-polarised): 86 s on 16 vCPUs (Intel Xeon).", "phono3py and FourPhonon, phonon Boltzmann transport with three-phonon scattering and randomly sampled four-phonon processes, after a fit of force constants to given forces (8 atoms, 1,183 three-phonon q-points): 7.0 min on 16 vCPUs (AMD EPYC).", "Together these used 10 vCPU-hours."]}}